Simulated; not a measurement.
{"series": "CH3CHC(C)O*, on the clean faces of conductors", "what_changes": "the face", "about": "These values are gathered from the members' own records, and the series may have further members that aren't given here. A pair of members is compared in the methods that have both. The methods disagree on it if two put it in opposite orders, each by more than any stated margin, and it's otherwise too close to tell if one is within that margin. Signs are counted likewise. A percentage is null where the mean size is within the margin. Agreement between methods doesn't show that they're right.", "quantities": [{"quantity": "the energy of 4 CH4(g) + H2O(g) → CH3CHC(C)O* + 7 H2(g), in eV", "methods_and_checks": ["Plane-wave PAW DFT. rev-vdW-DF2 made the structures and vibrations, from starts that learned potentials proposed, and r²SCAN+rVV10, optB88-vdW and RPBE are single points on those structures. optB88-vdW is close kin to rev-vdW-DF2, so their agreement shows little, and RPBE has no dispersion, so it binds large fragments too weakly. A star marks what is adsorbed. Each fragment is alone in its cell on a clean face, where a film that grows is crowded and rough. Energies are electronic, with no zero-point energy unless they say so. Against 9 binding energies of H, O and small molecules on Ru, Rh and Ir, derived from measurements, the mean absolute error was 0.33 eV (29% of the mean size) in rev-vdW-DF2, 0.49 (43%) in r²SCAN+rVV10, 0.33 (29%) in optB88-vdW and 0.29 (25%) in RPBE. In rev-vdW-DF2, all of them were too strong. RPBE's error is mostly that of NH₃ and two alkanes, which it binds too weakly or not at all. In rev-vdW-DF2, 7 differences between them of over 0.2 eV (0.61 on average) were 25% off, and 100% had the right sign. So rev-vdW-DF2 missed our pass mark (0.2 eV and 25%, with differences under 50% off and 85% right in sign). Trends between faces are barely tested. No measured case had a halogen, a precursor or a large ligand, or was on Mo or a compound."], "members": [{"member": "Mo(321)", "rev-vdW-DF2": 2.16, "r²SCAN+rVV10": 2.49, "optB88-vdW": 2.18, "RPBE": 3.92}, {"member": "Ru(10-15)", "rev-vdW-DF2": 2.43, "r²SCAN+rVV10": 2.75, "optB88-vdW": 2.47, "RPBE": 4.13}], "agreement": {"margin": 0.05, "all methods but RPBE": {"on_each_member's_sign": {"agree": 2, "disagree": 0}, "on_each_pair's_order": {"agree": 1, "disagree": 0}}, "all methods": {"on_each_member's_sign": {"agree": 2, "disagree": 0}, "on_each_pair's_order": {"agree": 1, "disagree": 0}}, "r²SCAN+rVV10 against rev-vdW-DF2": {"on_each_member's_sign": {"agree": 2, "disagree": 0}, "on_each_pair's_order": {"agree": 1, "disagree": 0}, "mean_difference": 0.325, "mean_absolute_difference_as_percent_of_the_mean_size": 14.2, "mean_absolute_difference_in_changes_between_members_as_percent_of_their_mean_size": 3.7}, "optB88-vdW against rev-vdW-DF2": {"on_each_member's_sign": {"agree": 2, "disagree": 0}, "on_each_pair's_order": {"agree": 1, "disagree": 0}, "mean_difference": 0.03, "mean_absolute_difference_as_percent_of_the_mean_size": 1.3, "mean_absolute_difference_in_changes_between_members_as_percent_of_their_mean_size": 7.4}, "RPBE against rev-vdW-DF2": {"on_each_member's_sign": {"agree": 2, "disagree": 0}, "on_each_pair's_order": {"agree": 1, "disagree": 0}, "mean_difference": 1.73, "mean_absolute_difference_as_percent_of_the_mean_size": 75.4, "mean_absolute_difference_in_changes_between_members_as_percent_of_their_mean_size": 22.2}}}]}